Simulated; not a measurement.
{"formula": "SbO2", "space_group": "C2/c", "property": "band gap under pressure", "method": {"name": "r²SCAN, from cells of slightly less and more volume with the shape and atoms relaxed, at 0 K", "program": "dft", "known_error": "In our tests of r²SCAN on nine mostly stiff crystals without moments, the gap's dE/d ln V was on average 1.0 eV from the measured one and its dE/dP 7 meV per GPa, though a soft crystal's error per GPa can be many times that."}, "notes": ["The slopes leave out spin–orbit coupling, which can change them.", "The remaining notes are on the crystal's structure and ground state.", "The gap in r²SCAN is typically 20 to 30% too narrow, by our tests."], "caution": "Some of these results are doubtful; see the notes after them.", "structure": {"cell": {"a": 12.126, "b": 4.864, "c": 5.406, "beta": 104.22}, "sites": [["Sb", "4c", 0.25, 0.25, 0], ["Sb", "4e", 0, 0.2124, 0.25], ["O", "8f", 0.0938, 0.0876, 0.9657], ["O", "8f", 0.1924, 0.4484, 0.6761]], "relaxed_in": "r²SCAN", "starting_structure": "a measured one from the Crystallography Open Database"}, "values": {"gap_slope_with_pressure_meV_per_GPa": null, "gap_slope_with_log_volume_eV": null, "least_direct_gap_slope_with_log_volume_eV": -5.67, "hydrostatic_bulk_modulus_GPa": 95.4}, "measured": ["Measured: bulk modulus 105 GPa (powder, 296 K, synchrotron XRD in a diamond anvil cell)."], "ground_state": {"method": "r²SCAN", "program": "dft", "energy_above_hull_meV_per_atom": 0, "band_gap_eV": 2.82, "band_gap_with_spin_orbit_eV": 2.81, "magnetic_order": "none"}, "notes_on_the_results": {"notes": ["With 2% less and more volume (steps of 0.02 in ln V), and the shape and atoms relaxed, the pressure changes by +2.00 and −1.82 GPa, which is a bulk modulus of 95.4 GPa. Each 1% of volume changes a by 0.25%, b by 0.26% and c by 0.37%, and the angles too.", "The r²SCAN gap changes by +102 meV when squeezed and by −116 meV when stretched. Those make no single slope, as the bottom of the conduction bands moves to another k-point when squeezed. The squeezed side alone gives a dE/d ln V of −5.12 eV and the stretched side −5.78, and neither counts as a result.", "The least direct gap changes by +109 meV when squeezed and by −118 meV when stretched, so its dE/d ln V is −5.67 eV and its dE/dP is 59.4 meV per GPa."]}, "run_times": {"this_property": ["r²SCAN relaxation in a fixed cell, 7 runs (12 atoms, 240 k-points): from 7 s (1 step) to 34 s (6 steps) on 16 vCPUs, summing to 2.6 min.", "r²SCAN single point with band energies, 3 runs (12 atoms, 60 k-points): from 15 s (bands at 68 k-points) to 16 s (bands at 67 k-points) on 4 vCPUs (Intel Xeon), summing to 46 s.", "Together these used 45 vCPU-minutes."]}}